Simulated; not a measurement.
{"formula": "LaZnNiFeO6", "space_group": "Cm", "property": "orbital make-up of the electronic states", "method": {"name": "r²SCAN+U (U = 2.4 eV on Ni and 2.5 eV on Fe), with Löwdin's projections of the states", "program": "our DFT code", "known_error": "In our tests on eleven compounds of Cr to Ni, VASP's U, which acts on other orbitals than our DFT code's, gave the d states 1 to 9 points more of the valence edge, in one made the lowest empty state another band's, and moved the d states' centre up by up to 0.4 eV and the anion's p down by up to 0.6 in the five where those were compared, while another choice of orbitals often changes a share by 10 to 60% of itself."}, "notes": ["Our DFT code projects the states on free atoms' orbitals, made orthogonal by Löwdin's method, and our own script averages over energy, so counts and shares are approximate.", "A shell's centre is the mean energy of the middle 80% of its filled states, over all its element's atoms, and its marks are the means around their 10% and 90% points. Its count includes its share of the bonds, so a formally empty shell has one too.", "What a shell has below the lowest energy that is counted, as in the 2s bands of N, O and F, is left out, so its count can be short.", "In our tests against measurement (in arXiv:1505.05245 and arXiv:2007.11150), r²SCAN put the d states of Zn and Cd 1.6 to 3.2 eV too high.", "Energies are from the Fermi level, and states are counted down to −12 eV, or −17 for Zn 3d. A shell may have gaps between its marks, so its centre is a mean and needn't be a level. Weight in a distant band can pull a mark far out, and the centre too.", "The U lowers the filled states of the shell that it acts on and raises the empty ones, so these figures depend on its size.", "Densities of states are of both spins, and are converged to about 5%, except beside narrow peaks and in dips. Those at the Fermi level are averaged over about 0.1 eV, so beside a steep edge they take in its tail.", "The rest of the states lies in shells that aren't named, such as most elements' outer s, or in no orbital, as between the atoms. Most metals' empty p shells aren't projected on, so their neighbours' counts and shares take in part of that weight.", "The d shell of La is wide enough to take in part of the neighbours' states, so its weight in the filled states and at the Fermi level can be too high.", "The f shell of La is empty in the free atom, so its count is mixed in from other states, and its weight in the filled states and at the Fermi level depends much on the projection.", "The remaining notes are on the crystal's structure and ground state.", "r²SCAN+U can choose the wrong magnetic order, or give one to a crystal that really has none."], "caution": "The crystal's structure or ground state is in some doubt; see the notes after the results.", "structure": {"cell": {"a": 9.097, "b": 5.451, "c": 5.232, "beta": 124.93}, "sites": [["La", "2a", 0, 0, 0], ["Zn", "2a", 0.4987, 0, 0.4589], ["Ni", "2a", 0.2511, 0, 0.7406], ["Fe", "2a", 0.7483, 0, 0.2402], ["O", "2a", 0.507, 0, 0.8578], ["O", "2a", 0.991, 0, 0.5533], ["O", "4b", 0.1905, 0.2768, 0.4499], ["O", "4b", 0.3034, 0.2325, 0.0764]], "relaxed_in": "r²SCAN+U (U = 2.4 eV on Ni and 2.5 eV on Fe)", "starting_structure": "a calculated one from the Alexandria database"}, "values": {"filled_shells": {"La 5d": {"electrons_per_atom": 1.2, "centre_eV": -3.57, "lower_mark_eV": -6.1, "upper_mark_eV": -1.4}, "La 4f": {"electrons_per_atom": 0.2, "centre_eV": -2.49, "lower_mark_eV": -5.3, "upper_mark_eV": -1.1}, "Zn 3d": {"electrons_per_atom": 9.9, "centre_eV": -5.2, "lower_mark_eV": -5.8, "upper_mark_eV": -3.5}, "Ni 3d": {"electrons_per_atom": 8.1, "centre_eV": -3.56, "lower_mark_eV": -5.8, "upper_mark_eV": -1.3}, "Fe 3d": {"electrons_per_atom": 5.6, "centre_eV": -6.14, "lower_mark_eV": -7.4, "upper_mark_eV": -2.6}, "O 2p": {"electrons_per_atom": 5.0, "centre_eV": -3.06, "lower_mark_eV": -6.0, "upper_mark_eV": -1.0}}, "states_at_the_fermi_level_per_eV_per_atom": 0.041, "mean_states_per_eV_per_atom_in_ranges_from_the_fermi_level": {"−1.5 to 0 eV": 0.57, "−0.3 to 0 eV": 0.065, "0 to 0.3 eV": 0.086, "0 to 1.5 eV": 0.14}, "shares_at_the_fermi_level_percent": {"O 2p": 67, "Fe 3d": 15, "Ni 3d": 9, "Zn 3d": 1, "La 4f": 1, "the rest": 6}, "states_at_the_fermi_level_per_eV_per_atom_of_its_element": {"La 5d": 0.002, "La 4f": 0.002, "Zn 3d": 0.002, "Ni 3d": 0.039, "Fe 3d": 0.063, "O 2p": 0.046}}, "ground_state": {"method": "r²SCAN+U", "program": "our DFT code", "energy_above_hull_meV_per_atom": 132, "magnetic_order": "ferromagnetic"}, "notes_on_the_results": {"notes": ["Within 1.5 eV of the Fermi level the density of states, per eV and atom and averaged over about 0.1 eV, is highest (1.03) at −1.00 eV. Within 1.5 eV of the Fermi level it is lowest (0.032) at −0.05 eV.", "The remaining notes are on the crystal's structure and ground state.", "The crystal's relaxation began in space group Pc with 20 atoms in the primitive cell, and ended within 0.03 Å of the higher symmetry of space group Cm.", "The electrons with a U may settle in several states, and this is the lowest that a search found in this cell.", "The crystal comes out as a metal with its U, which suits insulators: a U favours moments, and an order of charges or orbitals that would open a gap can be missed."]}, "run_times": {"this_property": ["Our DFT code, r²SCAN+U single point with density of states (20 atoms, 245 k-points, 1,404-point k-mesh for the density of states, spin-polarised): 5.0 min on 16 vCPUs (AMD EPYC)."]}}